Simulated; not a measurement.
{"formula": "Cd2B2O5", "space_group": "P-1", "property": "Seebeck coefficient against doping and temperature", "of": {"carriers": "holes"}, "method": {"name": "Boltzmann equation at a constant relaxation time, on r²SCAN's bands with spin–orbit coupling", "program": "The DFT code and BoltzTraP2 26.3.1", "known_error": "In our only tests with gaps over 1 eV in r²SCAN, on three oxides and TiCoSb, whose gaps reach 2.2 eV, it fell short of all 14 measured coefficients, typically by a third. Our checks add no k-points between the lines that a note describes, so a value can occasionally be off by several times what they show, above all where many bands cross near an edge, as in a supercell."}, "notes": ["Each mass is that of one parabolic band with as many holes and the same conductivity or Seebeck coefficient.", "The values without an axis are for grains of all orientations side by side. In so low a symmetry the axes are the conductivity's principal ones, which are found anew at each doping and temperature.", "While one sign of carrier conducts, the coefficient depends on how the relaxation time changes with energy, and not on its length. The second set of values has scattering in proportion to the density of states, which in doped crystals missed measurements by more, nearly always falling short, and sometimes had the wrong sign.", "Doping only moves the Fermi level in the static crystal's bands, which is crude at 10²¹ per cm³. Phonon drag and polarons are left out, and whether the crystal can be so doped or so heated isn't calculated.", "The remaining notes are on the crystal's structure and ground state.", "The gap in r²SCAN is typically 20 to 30% too narrow, by our tests."], "caution": "Some of these results are doubtful; see the notes after them.", "values": {"net_doping_per_cm3": [1e+18, 1e+19, 1e+20, 1e+21], "seebeck_coefficient_microvolt_per_K": {"300 K": [758, 560, 362, 165], "600 K": [823, 625, 426, 230], "900 K": [865, 667, 469, 272]}, "seebeck_coefficient_with_scattering_by_density_of_states_microvolt_per_K": {"300 K": [732, 533, 336, 140], "600 K": [799, 601, 402, 206], "900 K": [848, 649, 451, 256]}, "seebeck_coefficient_by_axis_microvolt_per_K": {"best conducting": {"300 K": [752, 553, 355, 157], "600 K": [814, 615, 417, 220], "900 K": [857, 659, 461, 264]}, "second": {"300 K": [762, 564, 365, 168], "600 K": [818, 620, 421, 222], "900 K": [854, 656, 457, 260]}, "third": {"300 K": [821, 623, 427, 249], "600 K": [911, 713, 514, 316], "900 K": [935, 736, 538, 338]}}, "conductivity_over_relaxation_time_1e18_per_ohm_m_s": {"300 K": [0.0056, 0.056, 0.56, 5.2], "600 K": [0.0039, 0.039, 0.39, 3.7], "900 K": [0.0031, 0.031, 0.31, 3.0]}, "conductivity_over_relaxation_time_by_axis_1e18_per_ohm_m_s": {"best conducting": {"300 K": [0.01, 0.1, 1.0, 9.4], "600 K": [0.0068, 0.068, 0.68, 6.3], "900 K": [0.0052, 0.052, 0.52, 4.9]}, "second": {"300 K": [0.0057, 0.057, 0.57, 5.3], "600 K": [0.004, 0.04, 0.4, 3.7], "900 K": [0.0031, 0.031, 0.3, 2.9]}, "third": {"300 K": [0.0007, 0.007, 0.07, 0.72], "600 K": [0.00098, 0.0098, 0.098, 1.0], "900 K": [0.0011, 0.011, 0.11, 1.1]}}, "fermi_level_below_the_valence_band_top_eV": {"300 K": [-0.17, -0.11, -0.05, 0.02], "600 K": [-0.4, -0.28, -0.16, -0.03], "900 K": [-0.64, -0.46, -0.28, -0.1]}, "conductivity_mass_in_electron_masses": {"300 K": [5.0, 5.0, 5.0, 5.5], "600 K": [7.1, 7.1, 7.2, 7.7], "900 K": [9.0, 9.0, 9.1, 9.5]}, "seebeck_mass_in_electron_masses": {"300 K": [7.8, 7.8, 7.7, 7.0], "600 K": [6.4, 6.4, 6.4, 6.2], "900 K": [5.9, 5.9, 5.9, 5.8]}, "highest_power_factor_over_relaxation_time_1e10_W_per_m_K2_s": {"300 K": 14, "600 K": 19, "900 K": 22}, "doping_at_that_power_factor_per_cm3": {"300 K": 8e+20, "600 K": 1e+21, "900 K": 1e+21}, "seebeck_coefficient_at_that_power_factor_microvolt_per_K": {"300 K": 181, "600 K": 230, "900 K": 272}, "gap_of_these_bands_eV": 3.17}, "structure": {"cell": {"a": 3.45, "b": 6.372, "c": 9.965, "alpha": 105.72, "beta": 90.78, "gamma": 91.82}, "sites": [["Cd", "2i", 0.2257, 0.3473, 0.0924], ["Cd", "2i", 0.2495, 0.7764, 0.6255], ["B", "2i", 0.3227, 0.8745, 0.1813], ["B", "2i", 0.3284, 0.3274, 0.656], ["O", "2i", 0.2007, 0.0802, 0.1981], ["O", "2i", 0.2569, 0.2922, 0.5177], ["O", "2i", 0.2713, 0.705, 0.0645], ["O", "2i", 0.2737, 0.524, 0.7495], ["O", "2i", 0.4767, 0.1527, 0.6999]], "relaxed_in": "r²SCAN", "starting_structure": "a measured one from the Crystallography Open Database"}, "ground_state": {"method": "r²SCAN", "program": "dft", "energy_above_hull_meV_per_atom": 0, "magnetic_order": "none"}, "notes_on_the_results": {"notes": ["The bands have a gap of 3.17 eV, against a gap of 3.17 eV without spin–orbit coupling.", "Within 0.3 eV of their top, the valence bands have maxima at a point near k = (−0.32, 0.02, 0.31) (2 valleys), at the zone-boundary point k = (0.5, 0, −0.5) (one valley, 0.12 eV lower), at the zone-boundary point k = (0, 0.5, −0.5) (one valley, 0.12 eV lower), at Γ (one valley, 0.19 eV lower) and further off at other points. Here k is in the reciprocal axes of the conventional cell. Valleys with a barrier of under 15 meV between them count as one. Where two bands cross, the interpolation can make the crossing look like a valley.", "The sums count the calculated bands' states within 1.2 eV of the band edges, with BoltzTraP2's limit on the Fermi function's argument (fd._FD_XMAX) set to 60. For the second set, our script finds the mean squared velocity at each energy in bins of 0.005 meV, on up to eight randomly shifted k-meshes.", "BoltzTraP2 interpolated the bands from 1,106 k-points that symmetry leaves distinct, and misses further points near the edges by about 1 meV. The crystal's lattice planes lie up to 9.6 Å apart, so each k-point near a band edge was put on a line of 12 across the zone, at right angles to those planes. As a check, the sums were repeated with lines of half as many, and with a Fourier series that is smoother from one line to the next, each time with other random shifts. That changes the given tables of Seebeck coefficients and conductivities by 2% or less, with a coefficient's size taken as at least 86 μV/K and at most 500.", "The highest power factor is sought among the dopings of 10¹⁷ to 10²¹ per cm³ that give the coefficient the carriers' own sign, and leave the Fermi level within 0.5 eV of the gap. At 600 and 900 K it is still rising at one of those limits."]}, "run_times": {"this_property": ["r²SCAN+SOC single point with band energies, 3 runs (18 atoms, 48 k-points): from 39 s (bands at 91 k-points) to 80 s (bands at 202 k-points) on 16 vCPUs (Intel Xeon), summing to 3.1 min.", "r²SCAN+SOC single point with band energies, 4 runs (18 atoms, 48 k-points): from 83 s to 1.8 min (both of those: bands at 193 k-points) on 16 vCPUs (Intel Xeon), summing to 6.1 min.", "BoltzTraP2, band interpolation and Boltzmann transport, 3 runs (18 atoms, 12 bands): from 28 s (665 irreducible k-points) to 33 s (1,106 irreducible k-points) on 4 vCPUs (Intel Xeon), summing to 92 s.", "BoltzTraP2, band interpolation and search for valleys (18 atoms, 12 bands, 341 irreducible k-points): 3 s on 4 vCPUs (AMD EPYC).", "Together these used 2.6 vCPU-hours."]}}